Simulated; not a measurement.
{"formula": "Ca2MgSn2", "space_group": "P4/mbm", "property": "magnetic moments under pressure", "method": {"name": "r²SCAN, from cells of slightly less and more volume with the shape and atoms relaxed, at 0 K", "program": "dft", "known_error": "In our tests of r²SCAN on three strongly magnetic metals, the net moment's fall with pressure was within 12% of the measured one in two of them, but three times too small in YFe₂, and in 29 crystals whose d ln m/d ln V was 1 or more, another meta-GGA found no magnetic order in half, and typically differed by a factor of two in the rest."}, "notes": ["The values leave out spin–orbit coupling."], "caution": "The crystal's structure or ground state is in some doubt; see the notes after the results.", "structure": {"cell": {"a": 7.71, "c": 4.813}, "sites": [["Ca", "4g", 0.1681, 0.6681, 0], ["Mg", "2b", 0, 0, 0.5], ["Sn", "4h", 0.3661, 0.8661, 0.5]], "relaxed_in": "r²SCAN", "starting_structure": "a calculated one from the Alexandria database"}, "values": {"log_moment_slope_with_log_volume": -0.27, "hydrostatic_bulk_modulus_GPa": 42.6}, "ground_state": {"method": "r²SCAN", "program": "dft", "energy_above_hull_meV_per_atom": 82, "magnetic_order": "ferromagnetic"}, "notes_on_the_results": {"notes": ["With 2% less and more volume (steps of 0.02 in ln V), and the shape and atoms relaxed, in the same magnetic order, the pressure changes by +0.89 and −0.82 GPa, which is a bulk modulus of 42.6 GPa. Each 1% of volume changes a by 0.33% and c by 0.34%.", "The integral of the spin density's size, which is 0.09 μB per atom, changes by +0.55% when squeezed and by −0.52% when stretched, so d ln m/d ln V is −0.27. The net moment changes by +0.002 and −0.002 μB per formula unit.", "The remaining notes are on the crystal's structure and ground state.", "DFT often gives a metal weak moments that the real one lacks, so this one's may not be real."]}, "run_times": {"this_property": ["r²SCAN relaxation in a fixed cell, 7 runs (10 atoms, 300 k-points, spin-polarised): from 18 s to 51 s (both of those: 3 steps) on 16 vCPUs, summing to 3.7 min."]}}